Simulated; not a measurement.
{"formula": "AgCu2F6", "space_group": "C2/m", "property": "phonon spectrum", "method": {"name": "harmonic phonons by finite displacements in r²SCAN", "program": "The DFT code for the forces and phonopy 4.13 for the interpolation, with our own scripts for the force constants and sums", "known_error": "In our tests on crystals that r²SCAN makes magnetic metals, the highest optical frequency at Γ, without any longitudinal shift, was typically 4% from the measured one and at worst 19% (12 crystals), but it gave a stable ferromagnet (hcp Co) a large imaginary mode in two programs."}, "notes": ["The force constants are from frozen waves at 9 distinct wavevectors, on a superlattice that is at least 10 Å across. The softest waves were calculated again with more k-points.", "The electrons are smeared by 0.15 eV, which weakens any anomaly that comes from the Fermi surface.", "The sums over the modes are given whether or not the crystal survives to each temperature, and leave out anharmonicity, thermal expansion, the electrons' part and the spins' part.", "The k-points can move a metal's low modes far: in our tests a denser mesh raised one by half in one metal, and made a large imaginary one real in another.", "The spectrum is that of this magnetic state, and weak moments that the real metal lacks could hide an instability.", "An instability that the Fermi surface causes between the calculated wavevectors could be missed, as could a weak one to a uniform strain.", "The Debye temperature is that of a Debye spectrum with the same mean frequency, and can lie far from the usual one, which rests on the sound waves.", "The dispersion's lines are in the reciprocal axes of the conventional cell, and run from Γ up to the wave that doubles the primitive cell. A point with * is interpolated, which is least sure for the lowest branches, and can make a real mode imaginary.", "Wavevectors q are in the reciprocal axes of the conventional cell. After ≡ comes the shortest equivalent one.", "The remaining notes are on the crystal's structure and ground state.", "Without a U, r²SCAN can turn an insulating oxide or halide with moments into a metal.", "r²SCAN can give a metal moments that are too large, or that the real one lacks, and can choose the wrong order."], "caution": "Some of these results are doubtful; see the notes after them.", "structure": {"cell": {"a": 5.452, "b": 8.634, "c": 4.875, "beta": 90.06}, "sites": [["Ag", "2a", 0, 0, 0], ["Cu", "4h", 0, 0.3314, 0.5], ["F", "4i", 0.3747, 0, 0.7178], ["F", "8j", 0.165, 0.1788, 0.2842]], "relaxed_in": "r²SCAN", "starting_structure": "a calculated one from the Alexandria database"}, "values": {"has_imaginary_modes": false, "highest_frequency_cm-1": 479, "optical_frequencies_at_gamma_cm-1": [105, 116, 121, 128, 154, 156, 195, 199, 212, 217, 220, 227, 241, 246, 260, 275, 326, 334, 399, 417, 419, 435, 442, 464], "frequencies_at_zone_boundary_cm-1": {"q = (1, 0, 0) ≡ (0, 1, 0)": [45, 72, 83, 89, 98, 118, 122, 152, 160, 160, 181, 192, 196, 216, 236, 241, 246, 251, 273, 300, 380, 401, 412, 415, 451, 460, 467], "q = (1/2, 1/2, 1/2)": [48, 66, 81, 82, 101, 121, 125, 156, 157, 168, 186, 189, 198, 199, 231, 248, 257, 263, 300, 307, 342, 399, 411, 425, 441, 454, 465], "q = (1, 0, 1/2) ≡ (0, 1, 1/2)": [48, 74, 82, 97, 102, 127, 134, 138, 138, 168, 182, 190, 199, 210, 234, 239, 260, 262, 309, 320, 361, 403, 418, 424, 431, 437, 465], "q = (0, 0, 1/2)": [52, 61, 84, 85, 100, 122, 132, 147, 150, 164, 199, 200, 210, 229, 234, 238, 260, 263, 268, 280, 351, 383, 417, 428, 448, 453, 479], "q = (1/2, 1/2, 0)": [56, 61, 85, 89, 100, 113, 134, 150, 151, 166, 173, 183, 212, 216, 227, 234, 260, 286, 290, 312, 324, 400, 414, 419, 444, 448, 474]}, "dispersion_cm-1": {"(ζ, 0, 0)": {"ζ = 0": [0, 0, 0, 105, 116, 121, 128, 154, 156, 195, 199, 212, 217, 220, 227, 241, 246, 260, 275, 326, 334, 399, 417, 419, 435, 442, 464], "ζ = 1/2*": [53, 60, 75, 83, 103, 108, 126, 148, 155, 172, 185, 196, 213, 216, 223, 232, 250, 259, 291, 322, 346, 404, 407, 417, 442, 450, 472], "ζ = 1": [45, 72, 83, 89, 98, 118, 122, 152, 160, 160, 181, 192, 196, 216, 236, 241, 246, 251, 273, 300, 380, 401, 412, 415, 451, 460, 467]}, "(0, ζ, 0)": {"ζ = 0": [0, 0, 0, 105, 116, 121, 128, 154, 156, 195, 199, 212, 217, 220, 227, 241, 246, 260, 275, 326, 334, 399, 417, 419, 435, 442, 464], "ζ = 1/2*": [31, 49, 91, 95, 107, 115, 132, 146, 154, 165, 183, 214, 216, 223, 230, 239, 251, 255, 283, 291, 351, 397, 414, 434, 434, 452, 469], "ζ = 1": [45, 72, 83, 89, 98, 118, 122, 152, 160, 160, 181, 192, 196, 216, 236, 241, 246, 251, 273, 300, 380, 401, 412, 415, 451, 460, 467]}, "(0, 0, ζ)": {"ζ = 0": [0, 0, 0, 105, 116, 121, 128, 154, 156, 195, 199, 212, 217, 220, 227, 241, 246, 260, 275, 326, 334, 399, 417, 419, 435, 442, 464], "ζ = 1/4*": [33, 38, 57, 98, 110, 120, 130, 150, 159, 179, 195, 206, 215, 228, 232, 235, 249, 260, 278, 303, 338, 392, 417, 424, 444, 445, 473], "ζ = 1/2": [52, 61, 84, 85, 100, 122, 132, 147, 150, 164, 199, 200, 210, 229, 234, 238, 260, 263, 268, 280, 351, 383, 417, 428, 448, 453, 479]}}, "density_of_states": {"bin_width_cm-1": 25, "percent_of_modes": [0, 2, 6, 8, 6, 6, 8, 8, 9, 7, 7, 5, 3, 2, 1, 2, 8, 7, 5, 0]}, "mean_frequency_cm-1": 238, "mean_frequency_by_element_cm-1": {"Ag": 114, "Cu": 225, "F": 263}, "debye_temperature_of_the_mean_frequency_K": 456, "widest_gap_cm-1": 0, "zero_point_energy_meV_per_atom": 44.2, "vibrational_free_energy_meV_per_atom": {"50 K": 44, "100 K": 41, "200 K": 27, "298 K": 3, "600 K": -111, "1000 K": -320}, "vibrational_entropy_J_per_K_mol_atoms": {"50 K": 2.6, "100 K": 8.4, "200 K": 19.2, "298 K": 27.5, "600 K": 43.7, "1000 K": 56.2}, "isochoric_heat_capacity_J_per_K_mol_atoms": {"50 K": 5.1, "100 K": 11.9, "200 K": 19.2, "298 K": 21.9, "600 K": 24.1, "1000 K": 24.6}, "isochoric_specific_heat_at_298_K_J_per_g_K": 0.565, "mean_on_site_force_constant_N_per_m": {"Ag": 104, "Cu": 255, "F": 94}, "rms_displacement_along_one_axis_at_298_K_Å": {"Ag": 0.105, "Cu": 0.102, "F": 0.132}, "rms_displacement_along_one_axis_at_0_K_Å": {"Ag": 0.042, "Cu": 0.043, "F": 0.068}, "rms_displacement_by_axis_at_298_K_Å": {"Ag": {"a": 0.113, "b": 0.102, "c": 0.099}, "Cu": {"a": 0.098, "b": 0.09, "c": 0.116}, "F": {"a": 0.135, "b": 0.12, "c": 0.138}}}, "ground_state": {"method": "r²SCAN", "program": "dft", "energy_above_hull_meV_per_atom": 15, "magnetic_order": "ferromagnetic"}, "notes_on_the_results": {"notes": ["The zone's boundary is listed only where a wave doubles the cell. The softest mode there has 66% of its kinetic energy on F and 34% on Cu. F moves furthest.", "The spectrum has no gap wider than 6 cm⁻¹.", "It's calculated as a metal, without LO–TO splitting, so if the real crystal has a gap, the top of each band of modes may be too low.", "The forces are those of its calculated ferromagnetic order at 0 K.", "The remaining notes are on the crystal's structure and ground state.", "The crystal's relaxation began in space group P-31m with 9 atoms in the primitive cell, and didn't keep that symmetry."]}, "run_times": {"this_property": ["r²SCAN single point, 114 runs (spin-polarised): from 34 s (9 atoms, 1,008 k-points) to 9.6 min (36 atoms, 252 k-points) on 16 vCPUs (Intel Xeon), summing to 7.9 h.", "phonopy, phonon spectrum and thermal properties from given force constants (9 atoms): 2 s on 4 vCPUs (Intel Xeon).", "phonopy, phonon density of states from given force constants (9 atoms): 2 s on 4 vCPUs (Intel Xeon).", "phonopy, phonon dispersion from given force constants (9 atoms): 2 s on 4 vCPUs (Intel Xeon).", "Together these used 126 vCPU-hours."]}}